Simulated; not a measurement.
{"title": "The residual resistivity of TiSi2 (C54) with Ti on sites of Si, 2.9 for each 100 of all its sites, which is 4% of its Si sites", "composition, at.%": {"Ti": 36.2, "Si": 63.8}, "the perfect crystal": "TiSi2 (C54), Fddd (70)", "series": ["The residual resistivity of TiSi2 (C54) with Ti on sites of Si", "The residual resistivity of TiSi2 (C54) with defects, about 3 for each 100 of all the crystal's sites", "The residual resistivity of silicides with the other element on sites of Si, about 3 for each 100 of all the crystal's sites"], "method": "The Kubo–Greenwood formula, summed by our own script on the levels and velocities of plane-wave PAW DFT in VASP 6.6.1, in r²SCAN, PBEsol and LDA, all on structures that PBEsol relaxed at 400 eV on 2×2×2 k-points. Each method has one self-consistent run on each cell, on 8 other inequivalent k-points, at 400 eV, with a Gaussian smearing of 0.1 eV and the PBE PAW datasets Si and Ti_pv. The runs have no spin, and no moments were tried. A periodic cell conducts perfectly by itself, so each one's conductivity, as a mean over directions, was summed with an added scattering rate η of 0.1 to 0.5 eV (a Lorentzian's half width), and fitted to 1/(ρ + aη) + cη. The result is the cells' mean ρ, and the extrapolation is our own. The atoms are at rest, so it leaves out phonons, as well as grain boundaries, surfaces, spin–orbit coupling and localisation beyond the cell.", "structures found by": "Three supercells of different shapes each had 70 Ti and 140 Si sites. In each, 6 random Si atoms were replaced by Ti. Each cell was shaken and relaxed on the learned potential PET-MAD, and PBEsol then relaxed its atoms and its cell. The disorder is frozen in, and wasn't annealed. We didn't calculate whether the crystal would hold so much, or would hold it in this form, so a real film may instead have other defects, clusters or a second phase.", "our tests": "We compared about 680 of our results with about 3 defects for each 100 sites, in PBEsol, with the dilute limit by another method and program, which they needn't match exactly. In hosts with ample carriers, about 530 defects with no spin gave a median of 0.99 times that limit, with four fifths between 0.78 and 1.22 times, and all between 0.3 and 2.5. Another 70 weak scatterers, whose limit is under 5 µΩ·cm, gave 0.8 to 2.3 times, and 34 that were run with spin 0.2 to 1.9. In semimetals and other hosts with few carriers, 46 gave 0.1 to 3.3 times. That leaves out the cases that we call unresolved and ten whose guests lay in another place, and no larger amount was compared. The functionals share these errors, so their spread is no bound on them.", "lab check": "This method narrowly passed its lab check on crystals. r²SCAN (or PBEsol, for three with moments) was off by a factor of 1.32 on average, where our limit for passing is 1.35, against the measured residual resistivities of 21 crystals with 2 to 26% of vacancies or solutes. It gave 0.6 to 1.3 times the measured value, but 3.5 times for one nitride whose perfect crystal is unstable. It put in the right order all ten pairs that differ only in amount, and whose measured values differ by over 20%. None had interstitials or exchanged atoms, and none was of NiAl, TiN, Ru, Mo, Rh or Ir.", "results": {"r²SCAN": {"the residual resistivity, in µΩ·cm": 70.3, "the same from each cell alone, µΩ·cm": [62.2, 74.5, 74.0], "the same from η of 0.2 to 0.6 eV, µΩ·cm": 73.8, "the same for the perfect crystal, which should give zero, µΩ·cm": 1.1, "states at the Fermi level, per eV and atom": 0.42, "the perfect crystal's states there": 0.36}, "PBEsol": {"the residual resistivity, in µΩ·cm": 72.8, "the same from each cell alone, µΩ·cm": [65.4, 78.0, 75.0], "the same from η of 0.2 to 0.6 eV, µΩ·cm": 76.6, "the same for the perfect crystal, which should give zero, µΩ·cm": 1.4, "states at the Fermi level, per eV and atom": 0.46, "the perfect crystal's states there": 0.39}, "LDA": {"the residual resistivity, in µΩ·cm": 74.2, "the same from each cell alone, µΩ·cm": [67.3, 79.3, 75.9], "the same from η of 0.2 to 0.6 eV, µΩ·cm": 78.0, "the same for the perfect crystal, which should give zero, µΩ·cm": 1.4, "states at the Fermi level, per eV and atom": 0.46, "the perfect crystal's states there": 0.4}}, "the methods' range, as % of their mean": 5, "the resistivity over the number of defects for each 100 of all the sites, µΩ·cm": {"r²SCAN": 25, "PBEsol": 25, "LDA": 26}, "each element's rough share of the states at the Fermi level within the atoms' spheres, in r²SCAN, %": {"Ti": 86, "Si": 14}, "the relaxed cells, in PBEsol": {"density, g/cm³": 4.2, "the perfect crystal's density, g/cm³": 4.18, "swelling over the perfect crystal with as many sites, % by volume (unsure by 0.5 points or more)": 1.2, "the largest principal strain of any cell against the perfect crystal, at equal volumes, % (unsure by up to 2 points)": 0.5, "rms move of the atoms from their sites, Å": 0.06, "shortest and typical distance from an atom of the first element to the nearest of the second, Å": {"Ti–Ti": [2.6, 3.11], "Ti–Si": [2.49, 2.54], "Si–Si": [2.45, 2.52]}}, "the first cell": {"vectors, Å": [[-4.774, -12.26, 4.298], [4.769, 4.084, 12.879], [-11.931, 8.17, 4.296]], "atoms, Å": [["Si", -3.57, -8.91, 6.43], ["Si", -14.34, -2.73, 12.83], ["Si", -2.39, -5.44, 8.59], ["Si", -3.55, -3.35, 6.43], ["Si", -3.62, -0.7, 6.5], ["Si", -2.38, -2.71, 8.65], ["Si", -2.41, 2.77, 8.6], ["Si", -1.23, 0.62, 6.45], ["Si", -1.18, 3.33, 6.48], ["Si", -0.07, 1.27, 8.68], ["Si", -4.78, -5.43, 12.85], ["Si", -3.58, -7.5, 10.74], ["Si", -3.57, -4.8, 10.73], ["Si", -2.4, -6.86, 12.86], ["Si", -2.37, -1.36, 12.95], ["Si", -1.18, -3.3, 10.75], ["Si", -0.03, -2.67, 12.89], ["Si", 0.0, 2.82, 12.9], ["Si", 1.16, 0.75, 10.87], ["Si", 1.21, 3.38, 10.74], ["Si", 2.39, 1.34, 12.96], ["Si", -2.39, -5.44, 17.09], ["Si", -1.21, -7.44, 15.01], ["Si", -1.2, -4.8, 15.0], ["Si", -4.78, -10.88, 4.19], ["Si", -4.78, -5.41, 4.33], ["Si", 1.19, -3.39, 15.03], ["Si", 1.19, -0.75, 15.09], ["Si", -2.39, -6.87, 4.31], ["Si", -1.24, -3.33, 2.24], ["Si", -1.17, -0.66, 2.17], ["Si", -11.97, 5.42, 8.65], ["Si", -4.74, -9.58, 8.56], ["Si", -5.98, 0.69, 6.48], ["Si", -5.96, 3.37, 6.44], ["Si", -4.79, 1.34, 8.61], ["Si", -9.56, -5.42, 12.86], ["Si", -3.59, 4.77, 6.46], ["Si", -8.35, -4.81, 10.71], ["Si", -2.4, 5.43, 8.59], ["Si", -7.15, -1.35, 12.85], ["Si", -5.95, -3.38, 10.72], ["Si", -5.96, -0.7, 10.73], ["Si", -4.77, -2.75, 12.89], ["Si", -4.78, 2.77, 12.88], ["Si", -3.57, 0.72, 10.73], ["Si", -3.61, 3.4, 10.74], ["Si", -2.35, 1.31, 12.87], ["Si", -2.4, 6.86, 12.86], ["Si", -1.2, 4.83, 10.73], ["Si", -5.99, -4.79, 14.98], ["Si", 0.03, 5.51, 12.9], ["Si", -4.79, -1.32, 17.15], ["Si", -3.58, -3.39, 15.0], ["Si", -3.57, -0.71, 15.03], ["Si", -2.44, -2.81, 17.22], ["Si", -7.17, -1.36, 4.29], ["Si", -1.22, 0.7, 15.08], ["Si", -1.22, 3.38, 15.03], ["Si", -4.75, -2.75, 4.29], ["Si", -4.77, 2.71, 4.35], ["Si", -3.56, 0.69, 2.18], ["Si", -2.4, 1.35, 4.29], ["Si", -7.13, -5.43, 8.6], ["Si", -5.99, -7.5, 6.48], ["Si", -5.95, -4.81, 6.46], ["Si", -4.77, -6.85, 8.61], ["Si", -4.79, -1.34, 8.59], ["Si", -8.33, 4.8, 6.44], ["Si", -13.16, -4.78, 10.65], ["Si", -7.13, 5.4, 8.56], ["Si", -11.97, -1.41, 12.87], ["Si", -10.73, -3.38, 10.65], ["Si", -10.73, -0.73, 10.72], ["Si", -9.53, -2.77, 12.81], ["Si", -9.55, 2.74, 12.88], ["Si", -8.35, 0.7, 10.73], ["Si", -8.36, 3.35, 10.74], ["Si", -7.16, 1.34, 12.87], ["Si", -7.24, 6.95, 12.84], ["Si", -5.97, 4.82, 10.72], ["Si", -6.05, 7.57, 10.72], ["Si", -4.79, 5.43, 12.88], ["Si", -9.54, -1.32, 17.11], ["Si", -8.36, -3.37, 14.98], ["Si", -8.33, -0.7, 14.99], ["Si", -7.17, -2.74, 17.14], ["Si", -7.16, 2.76, 17.15], ["Si", -5.96, 0.72, 15.01], ["Si", -5.97, 3.39, 15.01], ["Si", -4.77, 1.33, 17.16], ["Si", -9.55, 2.74, 4.32], ["Si", -3.58, 4.8, 15.03], ["Si", -3.59, 7.47, 15.04], ["Si", -7.16, 1.33, 4.33], ["Si", -11.92, -5.44, 8.55], ["Si", -10.72, -7.49, 6.4], ["Si", -10.75, -4.8, 6.4], ["Si", -9.5, -6.91, 8.54], ["Si", -9.55, -1.35, 8.57], ["Si", -8.35, -3.36, 6.43], ["Si", -8.35, -0.7, 6.44], ["Si", -7.16, -2.77, 8.58], ["Si", -7.16, 2.75, 8.6], ["Si", -13.12, 0.68, 10.73], ["Si", -1.19, -4.83, 6.48], ["Si", -11.93, 1.32, 12.88], ["Si", -0.03, -1.38, 8.62], ["Si", -10.75, 4.77, 10.76], ["Si", -10.75, 7.43, 10.84], ["Si", -9.57, 5.4, 12.9], ["Si", 2.46, 2.65, 8.61], ["Si", -13.07, -0.84, 15.07], ["Si", 0.0, -5.38, 12.84], ["Si", -10.72, 0.72, 14.98], ["Si", -10.74, 3.4, 15.03], ["Si", -9.53, 1.34, 17.12], ["Si", -9.54, 6.86, 17.24], ["Si", -8.35, 4.81, 15.04], ["Si", -8.31, 7.53, 15.09], ["Si", -7.16, 5.43, 17.19], ["Si", -7.1, 10.98, 17.25], ["Si", -5.97, 8.85, 15.13], ["Si", -10.79, -0.75, 19.24], ["Si", -9.52, 5.4, 4.29], ["Si", -14.36, -1.43, 8.57], ["Si", -8.34, 0.73, 19.24], ["Si", -13.13, -0.71, 6.43], ["Si", -11.92, -2.78, 8.52], ["Si", -11.92, 2.74, 8.62], ["Si", -10.74, 0.7, 6.45], ["Si", -10.72, 3.34, 6.49], ["Si", -9.55, 1.33, 8.6], ["Si", -9.52, 6.93, 8.59], ["Ti", -1.19, -6.16, 10.73], ["Ti", -2.37, -8.18, 8.6], ["Ti", -15.53, -3.47, 10.66], ["Ti", -1.21, 2.17, 10.76], ["Ti", -2.43, 0.01, 8.57], ["Ti", -3.6, -6.13, 14.98], ["Ti", 0.01, 4.05, 8.6], ["Ti", -1.2, -2.07, 15.09], ["Ti", -2.39, -4.09, 12.87], ["Ti", -3.62, -2.01, 2.11], ["Ti", 0.03, 0.02, 13.02], ["Ti", -1.18, -0.54, 10.78], ["Ti", -5.96, -10.21, 6.38], ["Ti", 2.39, 4.1, 12.87], ["Ti", -3.59, -6.17, 6.46], ["Ti", -4.78, -8.16, 4.28], ["Ti", -1.17, -2.07, 6.52], ["Ti", -2.39, -4.17, 4.34], ["Ti", -2.41, -1.4, 4.33], ["Ti", 1.13, 2.02, 6.48], ["Ti", 0.01, 0.0, 4.35], ["Ti", -3.61, 6.16, 10.72], ["Ti", -4.78, 4.09, 8.59], ["Ti", -5.96, -2.04, 15.01], ["Ti", -7.16, -4.09, 12.85], ["Ti", -3.59, 2.04, 15.01], ["Ti", -4.77, 0.01, 12.88], ["Ti", -1.23, 6.11, 15.05], ["Ti", -2.39, 4.1, 12.88], ["Ti", -8.36, -6.05, 6.44], ["Ti", -4.82, -4.07, 17.08], ["Ti", -5.98, -2.05, 6.45], ["Ti", -7.15, -4.1, 4.32], ["Ti", -3.58, 2.02, 6.49], ["Ti", -4.82, -0.01, 4.32], ["Ti", -5.97, -6.15, 10.74], ["Ti", -7.12, -8.21, 8.68], ["Ti", -8.36, -8.83, 6.44], ["Ti", -3.61, -2.04, 10.77], ["Ti", -4.76, -4.08, 8.58], ["Ti", -10.67, -2.02, 14.93], ["Ti", -11.89, -4.1, 12.76], ["Ti", -8.34, 2.06, 15.01], ["Ti", -9.55, -0.02, 12.86], ["Ti", -5.98, 6.14, 15.02], ["Ti", -7.17, 4.14, 12.87], ["Ti", -8.35, -2.05, 19.3], ["Ti", -4.75, 8.17, 12.89], ["Ti", -10.73, -2.04, 6.41], ["Ti", -7.17, 0.0, 17.13], ["Ti", -8.35, 2.04, 6.46], ["Ti", -4.78, 4.08, 17.17], ["Ti", -5.96, 6.12, 6.4], ["Ti", -7.15, 4.07, 4.29], ["Ti", -8.34, -2.05, 10.7], ["Ti", -9.53, -4.12, 8.55], ["Ti", -5.96, 2.04, 10.74], ["Ti", -7.17, -0.01, 8.59], ["Ti", 1.24, -2.03, 10.77], ["Ti", -0.02, -4.11, 8.6], ["Ti", -8.39, 10.23, 15.16], ["Ti", -9.63, 8.15, 13.02], ["Ti", -10.74, 2.03, 19.24], ["Ti", -11.93, 0.1, 17.14], ["Ti", -8.46, 8.72, 10.69], ["Ti", -7.08, 9.65, 12.95], ["Ti", -13.11, 2.04, 6.48], ["Ti", -9.55, 4.11, 17.17], ["Ti", -10.72, 6.03, 6.48], ["Ti", -7.16, 8.2, 17.28], ["Ti", -13.08, -2.04, 10.68], ["Ti", -14.28, -4.12, 8.44], ["Ti", -10.73, 2.01, 10.75], ["Ti", -11.94, -0.03, 8.58], ["Ti", -8.37, 6.02, 10.72], ["Ti", -9.55, 4.12, 8.6]]}, "run_times": ["relaxations with the learned potential PET-MAD, and not DFT, 4 runs (210 atoms): 21 to 35 s each on 4 vCPUs (AMD EPYC, Intel Xeon).", "PBEsol relaxation, in VASP, 4 runs (210 atoms): 601 to 3,553 s each on 32 vCPUs (AMD EPYC, Intel Xeon).", "r²SCAN single point with optical matrix elements, in VASP, 6 runs (210 atoms): 2,737 to 3,907 s each on 32 vCPUs (AMD EPYC).", "PBEsol single point with optical matrix elements, in VASP, 6 runs (210 atoms): 1,251 to 4,167 s each on 32 vCPUs (AMD EPYC, Intel Xeon).", "LDA single point with optical matrix elements, in VASP, 6 runs (210 atoms): 875 to 2,855 s each on 32 vCPUs (AMD EPYC, Intel Xeon)."]}